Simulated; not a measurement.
{"formula": "BeSiN2", "space_group": "I-42d", "property": "large polarons", "method": {"name": "r²SCAN, by Fröhlich's model and Feynman's solution of it, from the band masses, the Born charges and the vibrations at Γ", "program": "dft", "known_error": "In our tests on six simple semiconductors and halides, the electrons' coupling lay within 20% of the value that follows from measurements in five (listed by Devreese, arXiv:cond-mat/0004497) and was half of it in CuCl (whose measured phonon we took from memory), and holes, edges of d or f bands and compounds of Pb, Bi or Po weren't tested."}, "notes": ["Masses are in electron masses, at the polar phonons' energy from each band edge, and α is the Fröhlich coupling. The model leaves out short-range forces, which can trap a carrier whatever its α.", "Here k is in the reciprocal vectors of the cell that is given.", "The remaining notes are on the crystal's structure and ground state.", "The gap in r²SCAN is typically 20 to 30% too narrow, by our tests."], "values": {"electron_frohlich_coupling": 0.705, "electron_polaron_binding_meV": 91, "electron_polaron_mass_m_e": 0.41, "hole_frohlich_coupling": 1.62, "hole_polaron_binding_meV": 211, "hole_polaron_mass_m_e": 1.9, "mean_longitudinal_polar_phonon_meV": 128}, "structure": {"cell": {"a": 4.051, "c": 8.116}, "sites": [["Be", "4a", 0, 0, 0], ["Si", "4b", 0, 0, 0.5], ["N", "8d", 0.2558, 0.25, 0.125]], "relaxed_in": "r²SCAN", "starting_structure": "a calculated one from the Alexandria database"}, "ground_state": {"method": "r²SCAN", "program": "dft", "energy_above_hull_meV_per_atom": 0, "magnetic_order": "none"}, "notes_on_the_results": {"notes": ["ε∞ is 4.29 and ε₀ is 8.27, and 1/ε∞ − 1/ε₀, as a mean over directions, is 0.112. The longitudinal polar modes that screen most lie between 102 and 136 meV.", "Electrons, at Γ: the conductivity mass is 0.36, and α uses ⟨√m⟩² = 0.37. Summed over the polar modes, α is 0.70, and with a mean phonon of 128 meV the length √(ħ/2mω) is 9.0 Å. The polaron is bound by 91.0 meV, and its mass is 0.41. Another valley at the zone-boundary point k = (0, 0, 1), 0.09 eV further from the gap, is left out.", "Holes, at Γ: the conductivity mass is 1.3, and α uses ⟨√m⟩² = 1.9, over 3 bands. Summed over the polar modes, α is 1.62, and with a mean phonon of 128 meV the length √(ħ/2mω) is 3.9 Å. That is only a few atomic spacings, so the model's values are rough. The polaron is bound by 211 meV, and its mass is 1.9. The bands' mixing, which is left out, would make the polaron heavier. By direction and band, the masses run from about 0.30 to 14 or more, so one mass stands for them only roughly."]}, "run_times": {"this_property": ["r²SCAN DFPT Γ-point phonons, permittivity and Born charges with their ground state (8 atoms, 128 k-points, further k-points of its own for the field's response): 17 s on 4 vCPUs (AMD EPYC).", "r²SCAN single point with band energies, 4 runs (8 atoms, 128 k-points): from 4 s to 9 s (both of those: bands at 3 k-points) on 4 vCPUs (AMD EPYC), summing to 25 s.", "Together these used 2.8 vCPU-minutes."]}}